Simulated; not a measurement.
{"formula": "Ce2Pt9Al16", "space_group": "Immm", "property": "magnetic moments under pressure", "method": {"name": "r²SCAN, from cells of slightly less and more volume with the shape and atoms relaxed, at 0 K", "program": "dft", "known_error": "In our tests of r²SCAN on three strongly magnetic metals, the net moment's fall with pressure was within 12% of the measured one in two of them, but three times too small in YFe₂, and in 29 crystals whose d ln m/d ln V was 1 or more, another meta-GGA found no magnetic order in half, and typically differed by a factor of two in the rest."}, "notes": ["The values leave out spin–orbit coupling.", "The remaining notes are on the crystal's structure and ground state.", "r²SCAN leaves the 4f electron of trivalent Ce at the Fermi level, which can make an insulator a metal. A partly filled 4f shell has several states in r²SCAN, and a calculation can end in one that is up to 0.1 eV per atom above the lowest.", "r²SCAN can give a metal moments that are too large, or that the real one lacks, and can choose the wrong order."], "caution": "Some of these results are doubtful; see the notes after them.", "structure": {"cell": {"a": 4.149, "b": 11.949, "c": 18.265}, "sites": [["Ce", "4i", 0, 0, 0.2278], ["Pt", "2a", 0, 0, 0], ["Pt", "4h", 0, 0.249, 0.5], ["Pt", "4j", 0.5, 0, 0.3758], ["Pt", "8l", 0, 0.314, 0.3401], ["Al", "4g", 0, 0.3864, 0], ["Al", "4j", 0.5, 0, 0.0868], ["Al", "8l", 0, 0.1184, 0.3923], ["Al", "8l", 0, 0.1711, 0.0793], ["Al", "8l", 0, 0.3076, 0.2038]], "relaxed_in": "r²SCAN", "starting_structure": "a calculated one from the Materials Project"}, "values": {"log_moment_slope_with_log_volume": null, "hydrostatic_bulk_modulus_GPa": 135}, "ground_state": {"method": "r²SCAN", "program": "dft", "energy_above_hull_meV_per_atom": 3, "magnetic_order": "ferrimagnetic", "kind_of_order_is_decided_in_this_method": false}, "notes_on_the_results": {"notes": ["With 2% less and more volume (steps of 0.02 in ln V), and the shape and atoms relaxed, in the same magnetic order, the pressure changes by +2.82 and −2.57 GPa, which is a bulk modulus of 135 GPa. Each 1% of volume changes a by 0.21%, b by 0.49% and c by 0.29%.", "The integral of the spin density's size, which is 0.08 μB per atom, changes by −2.56% when squeezed and by +2.50% when stretched, but some spins turn over, so no slope is given.", "Its elastic constants didn't settle whether the structure is mechanically stable, and these results are for it with its symmetry kept.", "The remaining notes are on the crystal's structure and ground state.", "The magnetic order is undecided, since the states that were compared may fill their orbitals differently."]}, "run_times": {"this_property": ["r²SCAN relaxation in a fixed cell, 8 runs (54 atoms, 96 k-points, spin-polarised): from 13 min (4 steps) to 36 min (6 steps) on 16 vCPUs, summing to 3.2 h."]}}